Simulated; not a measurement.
{"formula": "Cs2MgH4", "space_group": "I4/mmm", "property": "Seebeck coefficient against doping and temperature", "of": {"carriers": "electrons"}, "method": {"name": "Boltzmann equation at a constant relaxation time, on r²SCAN's bands with spin–orbit coupling", "program": "The DFT code and BoltzTraP2 26.3.1", "known_error": "In our only tests with gaps over 1 eV in r²SCAN, on three oxides and TiCoSb, whose gaps reach 2.2 eV, it fell short of all 14 measured coefficients, typically by a third."}, "notes": ["BoltzTraP2 interpolated the bands from 261 k-points that symmetry leaves distinct, and misses further points near the edges by about 1 meV.", "Each mass is that of one parabolic band with as many electrons and the same conductivity or Seebeck coefficient.", "The values without an axis are for grains of all orientations side by side.", "While one sign of carrier conducts, the coefficient depends on how the relaxation time changes with energy, and not on its length. The second set of values has scattering in proportion to the density of states, which in doped crystals missed measurements by more, nearly always falling short, and sometimes had the wrong sign.", "Doping only moves the Fermi level in the static crystal's bands, which is crude at 10²¹ per cm³. Phonon drag and polarons are left out, and whether the crystal can be so doped or so heated isn't calculated.", "The remaining notes are on the crystal's structure and ground state.", "The measured crystal that matches it was made under high pressure, and may be only metastable at normal pressure.", "The gap in r²SCAN is typically 20 to 30% too narrow, by our tests."], "structure": {"cell": {"a": 4.291, "c": 14.844}, "sites": [["Cs", "4e", 0, 0, 0.3535], ["Mg", "2a", 0, 0, 0], ["H", "4c", 0, 0.5, 0], ["H", "4e", 0, 0, 0.1305]], "relaxed_in": "r²SCAN", "starting_structure": "a measured one, of the deuterated compound, from the Crystallography Open Database"}, "values": {"net_doping_per_cm3": [1e+18, 1e+19, 1e+20, 1e+21], "seebeck_coefficient_microvolt_per_K": {"300 K": [-513, -317, -141, -55], "600 K": [-622, -424, -237, -99], "900 K": [-688, -490, -297, -130]}, "seebeck_coefficient_with_scattering_by_density_of_states_microvolt_per_K": {"300 K": [-459, -265, -95, -23], "600 K": [-548, -350, -163, -43], "900 K": [-606, -408, -216, -66]}, "seebeck_coefficient_by_axis_microvolt_per_K": {"a": {"300 K": [-513, -317, -141, -57], "600 K": [-623, -426, -239, -102], "900 K": [-691, -493, -300, -134]}, "c": {"300 K": [-513, -317, -141, -51], "600 K": [-618, -421, -233, -91], "900 K": [-682, -484, -291, -124]}}, "conductivity_over_relaxation_time_1e18_per_ohm_m_s": {"300 K": [0.061, 0.61, 6.0, 52], "600 K": [0.058, 0.57, 5.7, 50], "900 K": [0.053, 0.53, 5.2, 47]}, "conductivity_over_relaxation_time_by_axis_1e18_per_ohm_m_s": {"a": {"300 K": [0.06, 0.6, 5.9, 53], "600 K": [0.057, 0.57, 5.6, 51], "900 K": [0.053, 0.53, 5.3, 48]}, "c": {"300 K": [0.063, 0.63, 6.2, 52], "600 K": [0.059, 0.59, 5.8, 49], "900 K": [0.053, 0.53, 5.2, 45]}}, "fermi_level_above_the_conduction_band_bottom_eV": {"300 K": [-0.09, -0.03, 0.06, 0.25], "600 K": [-0.24, -0.12, 0.02, 0.23], "900 K": [-0.41, -0.23, -0.05, 0.2]}, "conductivity_mass_in_electron_masses": {"300 K": [0.46, 0.46, 0.47, 0.54], "600 K": [0.49, 0.49, 0.5, 0.56], "900 K": [0.53, 0.53, 0.54, 0.6]}, "seebeck_mass_in_electron_masses": {"300 K": [1.2, 1.2, 1.2, 1.9], "600 K": [1.3, 1.4, 1.4, 1.8], "900 K": [1.5, 1.5, 1.5, 1.7]}, "highest_power_factor_over_relaxation_time_1e10_W_per_m_K2_s": {"300 K": 16, "600 K": 50, "900 K": 81}, "doping_at_that_power_factor_per_cm3": {"300 K": 8e+20, "600 K": 8e+20, "900 K": 8e+20}, "seebeck_coefficient_at_that_power_factor_microvolt_per_K": {"300 K": -61, "600 K": -110, "900 K": -145}, "with_a_coefficient_of_at_least_100_microvolt_per_K": {"highest_power_factor_over_relaxation_time_1e10_W_per_m_K2_s": {"300 K": 13}, "doping_at_that_power_factor_per_cm3": {"300 K": 2e+20}, "seebeck_coefficient_at_that_power_factor_microvolt_per_K": {"300 K": -100}}, "gap_of_these_bands_eV": 3.53}, "ground_state": {"method": "r²SCAN", "program": "dft", "energy_above_hull_meV_per_atom": 6, "magnetic_order": "none"}, "notes_on_the_results": {"notes": ["The bands have a gap of 3.53 eV, against a gap of 3.53 eV without spin–orbit coupling.", "Within 0.3 eV of their bottom, the conduction bands have minima at a point near k = (0.24, 0.24, 0) (4 valleys) and at a point near k = (0.52, 0, 0) (4 valleys, 0.15 eV higher). Here k is in the reciprocal axes of the conventional cell. Valleys with a barrier of under 15 meV between them count as one.", "The highest power factor is sought among the dopings of 10¹⁷ to 10²¹ per cm³ that give the coefficient the carriers' own sign, and leave the Fermi level within 0.5 eV of the gap. At 300 K its coefficient is under 100 μV/K in size, so the carriers' own conduction of heat would leave a poor thermoelectric."]}, "run_times": {"this_property": ["r²SCAN+SOC single point with band energies, 3 runs (7 atoms, 64 k-points): from 8 s (bands at 38 k-points) to 24 s (bands at 123 k-points) on 16 vCPUs (Intel Xeon), summing to 43 s.", "BoltzTraP2, band interpolation and Boltzmann transport (7 atoms, 5 bands, 261 irreducible k-points): 6 s on 4 vCPUs (AMD EPYC).", "BoltzTraP2, band interpolation and search for valleys (7 atoms, 5 bands, 261 irreducible k-points): 4 s on 4 vCPUs (AMD EPYC).", "Together these used 12 vCPU-minutes."]}}